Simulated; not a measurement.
{"material": "amorphous Si₁O₁.₂₂N₀.₅₂ on InGaAs₂", "family": "amorphous insulators on silicon, germanium and other cubic channels", "design": {"channel": "InGaAs2", "host": "Si", "guest": null, "share": 0.2, "nitrogen": 0.3}, "what": "one periodic stack of amorphous Si₁O₁.₂₂N₀.₅₂ and InGaAs₂(001), with two interfaces", "formula": "Ga24In24As40N36O82Si62", "method": "A stack is periodic, with two abrupt interfaces on InGaAs₂(001), and has no native oxide, interlayer, hydrogen or fixed charge. Both of the channel's faces end in Ga and In. The insulator has just enough extra anions to take the electrons of the faces' cut bonds. The channel is an unstrained, ordered cell of eight atoms, and not a random alloy. The insulator was melted and quenched between the faces by the learned potential PET-MAD, with every mass set to 25 u, under restraints that keep the channel whole, its back bonds free of anions, the anions apart and the film unpolarised. Then r²SCAN relaxed it for up to about eight steps at one k-point, with the channel's inner planes held, and lined up the two sides by the potentials at their atoms. The insulator's edges are medians over 6 cells of the glass alone, which PET-MAD quenched and r²SCAN relaxed. They are from PBE0 with 1/ε∞ of exact exchange, in one snapshot of PET-MAD's zero-point and 300 K vibrations. The channel's edges are HSE06's at r²SCAN's lattice, with the valence edge raised as spin–orbit coupling raises r²SCAN's. The code is our DFT code, but for the channel's lattice and spin–orbit shift and the glass's ε∞, which are VASP's.", "check_against_measurements": {"summary": "This method failed its check, against internal photoemission from one group on 12 channels and photoemission from seven groups on silicon. Between channels, a change in the insulator's conduction edge over the channel's valence edge was 0.68 eV off (root mean square), where 0.5 was allowed and predicting no change gives 0.70. A change of insulator was 0.69 eV off for electrons, against 0.64, and 0.87 for holes, against 0.92. Without silica, both were about twice as far off as predicting no change. Against internal photoemission, the conduction edges of insulators other than silica lay 0.5 eV too low on silicon, on average, and 0.5 eV too high on germanium. Barriers for holes were 0.7 eV too high on average, and Al₂O₃'s and HfO₂'s on silicon 0.9 to 2.3 eV too high. Nine of the alloy channels weren't compared, SiGe among them. The channel's gap, which the barrier for electrons subtracts, is unchecked, as are the density, the permittivity and the bonds.", "properties": {}}, "caveats": ["The potential feels no long-range field, and it sets where the ions near the interface end up, and so the interface's dipole. Melting eight pairs again in r²SCAN moved their mean barriers by up to 0.7 eV, and the standard errors leave that out.", "A stack has a gap if r²SCAN gives it over 0.3 eV at its one k-point. The others are averaged in, and the mean is unsound if they are the majority.", "By our own rule, a cell is partly crystallised if its cations' strongest Bragg peak is over half a perfect crystal's. Glassy ones have 0.15 to 0.4 of it, and some lie between.", "The hybrid's gaps of these glasses can miss those of real films by about 2 eV either way. Silica's is 9.9 eV against a measured 8.9 (Afanas'ev and Stesmans, 2000)."], "this_stack": {"electron_barrier_ev": 3.735, "hole_barrier_ev": 2.32, "r2scan_gap_at_one_k_point_ev": 0.938}, "mean_of_all_stacks": {"electron_barrier_ev": 3.582, "hole_barrier_ev": 2.473, "percent_with_a_gap": 60.0}, "partly_crystallised": false, "strongest_bragg_peak_of_the_cations": 0.145, "mean_atom_of_the_channel_faces": {"bonds_to_insulator_anions": 2.0, "bonds_to_insulator_cations": 0.188, "bonds_along_the_face": 0.0, "share_with_under_four_bonds": 0.125}, "largest_force_left_ev_angstrom": 0.119, "quench_ps": 13.8, "structure_from_learned_potential": {"lattice_angstrom": [[11.782, 0.0, 0.0], [0.0, 11.782, 0.0], [0.0, 0.0, 34.402]], "sites_fractional": [["Ga", 0.9563, 0.9767, 0.412], ["In", 0.2543, 0.2786, 0.4369], ["Ga", 0.0098, 0.5251, 0.4171], ["In", 0.2206, 0.7882, 0.4428], ["Ga", 0.4829, 0.9886, 0.4299], ["In", 0.7306, 0.2551, 0.4316], ["Ga", 0.4559, 0.4879, 0.413], ["In", 0.765, 0.7672, 0.4216], ["As", 0.116, 0.3738, 0.3853], ["As", 0.3773, 0.1349, 0.3908], ["As", 0.1166, 0.8822, 0.3834], ["As", 0.3673, 0.6551, 0.3882], ["As", 0.6088, 0.3773, 0.3832], ["As", 0.8749, 0.1464, 0.3858], ["As", 0.6052, 0.8767, 0.3865], ["As", 0.8863, 0.638, 0.3763], ["Ga", 0.0031, 0.2564, 0.3413], ["In", 0.2576, 0.0098, 0.3428], ["Ga", 0.0073, 0.7545, 0.3383], ["In", 0.2519, 0.5068, 0.3438], ["Ga", 0.4959, 0.2456, 0.3425], ["In", 0.745, 0.0028, 0.3434], ["Ga", 0.4952, 0.7492, 0.3424], ["In", 0.7493, 0.5002, 0.341], ["As", 0.1151, 0.125, 0.2997], ["As", 0.385, 0.375, 0.2997], ["As", 0.1151, 0.625, 0.2997], ["As", 0.385, 0.875, 0.2997], ["As", 0.6151, 0.125, 0.2997], ["As", 0.885, 0.375, 0.2997], ["As", 0.6151, 0.625, 0.2997], ["As", 0.885, 0.875, 0.2997], ["Ga", 0.0, 0.0, 0.2568], ["In", 0.25, 0.25, 0.2568], ["Ga", 0.0, 0.5, 0.2568], ["In", 0.25, 0.75, 0.2568], ["Ga", 0.5, 0.0, 0.2568], ["In", 0.75, 0.25, 0.2568], ["Ga", 0.5, 0.5, 0.2568], ["In", 0.75, 0.75, 0.2568], ["As", 0.1151, 0.375, 0.214], ["As", 0.385, 0.125, 0.214], ["As", 0.1151, 0.875, 0.214], ["As", 0.385, 0.625, 0.214], ["As", 0.6151, 0.375, 0.214], ["As", 0.885, 0.125, 0.214], ["As", 0.6151, 0.875, 0.214], ["As", 0.885, 0.625, 0.214], ["Ga", 0.0, 0.25, 0.1712], ["In", 0.25, 0.0, 0.1712], ["Ga", 0.0, 0.75, 0.1712], ["In", 0.25, 0.5, 0.1712], ["Ga", 0.5, 0.25, 0.1712], ["In", 0.75, 0.0, 0.1712], ["Ga", 0.5, 0.75, 0.1712], ["In", 0.75, 0.5, 0.1712], ["As", 0.1151, 0.125, 0.1284], ["As", 0.385, 0.375, 0.1284], ["As", 0.1151, 0.625, 0.1284], ["As", 0.385, 0.875, 0.1284], ["As", 0.6151, 0.125, 0.1284], ["As", 0.885, 0.375, 0.1284], ["As", 0.6151, 0.625, 0.1284], ["As", 0.885, 0.875, 0.1284], ["Ga", 0.0035, 0.9971, 0.0884], ["In", 0.2372, 0.2624, 0.0839], ["Ga", 0.9934, 0.5078, 0.0841], ["In", 0.2561, 0.7475, 0.086], ["Ga", 0.5134, 0.9876, 0.0866], ["In", 0.7662, 0.2355, 0.0868], ["Ga", 0.5028, 0.4967, 0.0888], ["In", 0.7566, 0.7468, 0.082], ["As", 0.1008, 0.393, 0.0377], ["As", 0.3972, 0.1287, 0.0535], ["As", 0.1425, 0.9056, 0.0516], ["As", 0.4041, 0.6222, 0.0457], ["As", 0.6421, 0.3859, 0.0523], ["As", 0.9011, 0.127, 0.0378], ["As", 0.6432, 0.8932, 0.0386], ["As", 0.8894, 0.6283, 0.0329], ["Ga", 0.9592, 0.2862, 0.9926], ["In", 0.2942, 0.0804, 0.9922], ["Ga", 0.035, 0.7846, 0.0099], ["In", 0.2369, 0.5435, 0.0042], ["Ga", 0.5261, 0.251, 0.0196], ["In", 0.767, 0.0397, 0.9845], ["Ga", 0.5212, 0.7598, 0.0054], ["In", 0.7304, 0.4837, 0.9919], ["N", 0.8102, 0.8167, 0.7181], ["O", 0.131, 0.2842, 0.4803], ["O", 0.1652, 0.3924, 0.837], ["O", 0.5363, 0.1419, 0.6786], ["N", 0.0999, 0.8826, 0.9025], ["Si", 0.6732, 0.7048, 0.6126], ["O", 0.493, 0.9829, 0.8417], ["N", 0.2175, 0.9469, 0.9652], ["Si", 0.4175, 0.2843, 0.8162], ["O", 0.2012, 0.4746, 0.6655], ["O", 0.2622, 0.0657, 0.6104], ["O", 0.0871, 0.9985, 0.5207], ["O", 0.6958, 0.9902, 0.5209], ["N", 0.0766, 0.7802, 0.4922], ["N", 0.474, 0.5202, 0.7748], ["O", 0.179, 0.7204, 0.988], ["Si", 0.9677, 0.3468, 0.9008], ["O", 0.772, 0.5827, 0.522], ["Si", 0.8019, 0.6858, 0.6946], ["O", 0.2064, 0.2787, 0.6278], ["O", 0.7702, 0.9102, 0.7919], ["O", 0.2027, 0.2205, 0.8968], ["Si", 0.5207, 0.175, 0.592], ["O", 0.1618, 0.6573, 0.7045], ["Si", 0.2651, 0.1973, 0.5961], ["Si", 0.4392, 0.6534, 0.7897], ["O", 0.4831, 0.9111, 0.6715], ["O", 0.0695, 0.089, 0.9412], ["N", 0.9341, 0.5635, 0.467], ["Si", 0.2415, 0.8702, 0.8937], ["O", 0.8922, 0.4577, 0.7719], ["N", 0.3626, 0.4213, 0.4485], ["Si", 0.0393, 0.6523, 0.4778], ["Si", 0.3544, 0.5226, 0.9119], ["O", 0.5361, 0.733, 0.6236], ["O", 0.698, 0.9732, 0.8661], ["N", 0.064, 0.6042, 0.8376], ["Si", 0.287, 0.7529, 0.7144], ["O", 0.9599, 0.6946, 0.9036], ["Si", 0.708, 0.5536, 0.8584], ["O", 0.6771, 0.6547, 0.8891], ["Si", 0.0282, 0.8742, 0.5278], ["O", 0.8794, 0.9107, 0.9005], ["Si", 0.3729, 0.9976, 0.4959], ["N", 0.8007, 0.1108, 0.9235], ["Si", 0.2635, 0.8318, 0.7776], ["N", 0.32, 0.8048, 0.8559], ["O", 0.3217, 0.3278, 0.5167], ["Si", 0.7707, 0.9359, 0.6213], ["N", 0.185, 0.1972, 0.553], ["Si", 0.4464, 0.7324, 0.8705], ["Si", 0.79, 0.5503, 0.4778], ["N", 0.6734, 0.2139, 0.4867], ["O", 0.2863, 0.4652, 0.5955], ["N", 0.5011, 0.703, 0.8269], ["O", 0.2966, 0.7849, 0.9263], ["O", 0.2717, 0.5108, 0.9484], ["N", 0.6249, 0.2653, 0.9199], ["Si", 0.9774, 0.824, 0.8878], ["N", 0.5041, 0.0408, 0.482], ["O", 0.0692, 0.4497, 0.728], ["Si", 0.3659, 0.3031, 0.9524], ["O", 0.3528, 0.5379, 0.5219], ["N", 0.3246, 0.9891, 0.5433], ["Si", 0.2541, 0.5309, 0.5552], ["O", 0.4194, 0.1757, 0.94], ["Si", 0.1038, 0.711, 0.5869], ["N", 0.622, 0.4987, 0.9445], ["N", 0.0227, 0.2973, 0.9423], ["O", 0.8911, 0.4427, 0.5628], ["O", 0.6246, 0.4484, 0.871], ["Si", 0.0819, 0.8705, 0.745], ["O", 0.2944, 0.4942, 0.7295], ["O", 0.7115, 0.625, 0.4497], ["O", 0.2707, 0.5501, 0.8749], ["O", 0.1681, 0.165, 0.8274], ["O", 0.0163, 0.4757, 0.8992], ["Si", 0.1829, 0.316, 0.5221], ["N", 0.7022, 0.5811, 0.5944], ["O", 0.5446, 0.3329, 0.8154], ["Si", 0.5708, 0.9523, 0.8799], ["O", 0.8781, 0.896, 0.6471], ["O", 0.7413, 0.1922, 0.6922], ["N", 0.6965, 0.5421, 0.8073], ["O", 0.8264, 0.1224, 0.7665], ["O", 0.3541, 0.8554, 0.6112], ["Si", 0.9686, 0.5832, 0.8764], ["O", 0.9866, 0.8887, 0.9716], ["Si", 0.2563, 0.1423, 0.8635], ["Si", 0.9001, 0.9131, 0.6933], ["O", 0.3571, 0.7333, 0.6752], ["Si", 0.5543, 0.1514, 0.9391], ["Si", 0.0922, 0.2803, 0.8276], ["O", 0.2203, 0.6597, 0.568], ["O", 0.3968, 0.2385, 0.5905], ["O", 0.9722, 0.8123, 0.8408], ["N", 0.4564, 0.6254, 0.9053], ["Si", 0.3404, 0.4586, 0.7721], ["Si", 0.8629, 0.0165, 0.795], ["Si", 0.6795, 0.452, 0.7132], ["Si", 0.3637, 0.9379, 0.8403], ["N", 0.724, 0.8321, 0.5888], ["N", 0.6345, 0.3863, 0.6756], ["O", 0.8465, 0.5485, 0.8592], ["O", 0.4388, 0.3451, 0.9894], ["Si", 0.2728, 0.8154, 0.9719], ["O", 0.0084, 0.6243, 0.5699], ["N", 0.2261, 0.8768, 0.7303], ["Si", 0.0853, 0.9537, 0.9472], ["O", 0.5272, 0.8287, 0.8922], ["Si", 0.0171, 0.4853, 0.5696], ["O", 0.903, 0.0496, 0.7002], ["N", 0.4895, 0.0395, 0.6075], ["N", 0.7509, 0.576, 0.7249], ["Si", 0.761, 0.5033, 0.5618], ["N", 0.2826, 0.0054, 0.8745], ["Si", 0.7774, 0.9248, 0.5525], ["O", 0.317, 0.946, 0.7961], ["Si", 0.176, 0.5107, 0.7087], ["Si", 0.4389, 0.8045, 0.6449], ["Si", 0.5454, 0.0232, 0.6541], ["O", 0.8905, 0.8817, 0.5287], ["O", 0.6795, 0.9917, 0.6503], ["O", 0.3586, 0.8954, 0.4616], ["N", 0.2391, 0.2455, 0.97], ["Si", 0.5905, 0.6315, 0.9273], ["O", 0.9971, 0.2773, 0.8612], ["O", 0.0395, 0.2932, 0.7845], ["O", 0.5577, 0.0301, 0.9182], ["N", 0.8928, 0.6917, 0.7819], ["O", 0.618, 0.2311, 0.6195], ["O", 0.8127, 0.0198, 0.5857], ["O", 0.0772, 0.835, 0.57], ["O", 0.062, 0.4422, 0.6115], ["O", 0.8301, 0.3406, 0.9004], ["O", 0.6953, 0.3847, 0.5482], ["N", 0.333, 0.3226, 0.7819], ["O", 0.2651, 0.0862, 0.4849], ["Si", 0.8091, 0.5682, 0.7745], ["Si", 0.2029, 0.071, 0.5284], ["Si", 0.1889, 0.5261, 0.839], ["O", 0.8776, 0.0578, 0.8404], ["Si", 0.613, 0.0983, 0.5095], ["N", 0.1252, 0.7793, 0.7831], ["O", 0.8024, 0.3054, 0.9739], ["Si", 0.5924, 0.448, 0.7917], ["O", 0.9204, 0.2788, 0.7222], ["Si", 0.6577, 0.3488, 0.5055], ["Si", 0.3975, 0.4261, 0.4963], ["N", 0.1338, 0.4504, 0.5387], ["N", 0.9615, 0.9311, 0.767], ["O", 0.5627, 0.1636, 0.5474], ["O", 0.8669, 0.8946, 0.4414], ["O", 0.726, 0.7102, 0.6573], ["O", 0.6062, 0.7185, 0.9629], ["N", 0.3548, 0.7281, 0.7584], ["Si", 0.6319, 0.2455, 0.668], ["Si", 0.5706, 0.3993, 0.9127], ["O", 0.6019, 0.1403, 0.9839], ["O", 0.7475, 0.4142, 0.4727], ["O", 0.2674, 0.5495, 0.8001], ["N", 0.0299, 0.8459, 0.699], ["O", 0.3813, 0.1945, 0.8482], ["Si", 0.8161, 0.022, 0.8834], ["Si", 0.8499, 0.8263, 0.7658], ["Si", 0.9788, 0.3688, 0.752], ["Si", 0.1902, 0.4137, 0.6249], ["Si", 0.1359, 0.2118, 0.9385], ["Si", 0.0498, 0.7194, 0.6772], ["O", 0.934, 0.6469, 0.6811], ["O", 0.1297, 0.6187, 0.4434], ["O", 0.1026, 0.7159, 0.6339], ["O", 0.5327, 0.406, 0.4995], ["Si", 0.0198, 0.7177, 0.8104], ["O", 0.6541, 0.3902, 0.7541], ["Si", 0.7679, 0.2522, 0.9297], ["N", 0.4208, 0.3898, 0.9128], ["Si", 0.3614, 0.9817, 0.5928], ["Si", 0.8449, 0.1608, 0.7208], ["O", 0.3892, 0.8333, 0.9943]]}, "structure_after_r2scan": {"lattice_angstrom": [[11.782, 0.0, 0.0], [0.0, 11.782, 0.0], [0.0, 0.0, 34.402]], "sites_fractional": [["Ga", 0.9524, 0.9631, 0.4147], ["In", 0.2522, 0.2682, 0.4357], ["Ga", 0.0036, 0.5095, 0.4155], ["In", 0.2199, 0.7643, 0.44], ["Ga", 0.4789, 0.9731, 0.4293], ["In", 0.7303, 0.2352, 0.4318], ["Ga", 0.4561, 0.4777, 0.4149], ["In", 0.7604, 0.7514, 0.4233], ["As", 0.1143, 0.364, 0.3842], ["As", 0.3784, 0.1266, 0.3911], ["As", 0.1132, 0.8737, 0.3845], ["As", 0.3695, 0.6452, 0.3883], ["As", 0.6084, 0.3664, 0.3848], ["As", 0.8777, 0.1351, 0.3864], ["As", 0.6057, 0.8671, 0.3866], ["As", 0.8848, 0.6313, 0.3761], ["Ga", 0.9995, 0.2505, 0.3406], ["In", 0.2528, 0.0048, 0.3436], ["Ga", 0.0047, 0.7523, 0.3388], ["In", 0.2486, 0.5024, 0.3438], ["Ga", 0.4937, 0.2423, 0.3426], ["In", 0.7432, 0.9984, 0.3436], ["Ga", 0.4935, 0.7461, 0.3419], ["In", 0.7437, 0.4941, 0.3418], ["As", 0.1151, 0.125, 0.2997], ["As", 0.385, 0.375, 0.2997], ["As", 0.1151, 0.625, 0.2997], ["As", 0.385, 0.875, 0.2997], ["As", 0.6151, 0.125, 0.2997], ["As", 0.885, 0.375, 0.2997], ["As", 0.6151, 0.625, 0.2997], ["As", 0.885, 0.875, 0.2997], ["Ga", 0.0, 0.0, 0.2568], ["In", 0.25, 0.25, 0.2568], ["Ga", 0.0, 0.5, 0.2568], ["In", 0.25, 0.75, 0.2568], ["Ga", 0.5, 0.0, 0.2568], ["In", 0.75, 0.25, 0.2568], ["Ga", 0.5, 0.5, 0.2568], ["In", 0.75, 0.75, 0.2568], ["As", 0.1151, 0.375, 0.214], ["As", 0.385, 0.125, 0.214], ["As", 0.1151, 0.875, 0.214], ["As", 0.385, 0.625, 0.214], ["As", 0.6151, 0.375, 0.214], ["As", 0.885, 0.125, 0.214], ["As", 0.6151, 0.875, 0.214], ["As", 0.885, 0.625, 0.214], ["Ga", 0.0, 0.25, 0.1712], ["In", 0.25, 0.0, 0.1712], ["Ga", 0.0, 0.75, 0.1712], ["In", 0.25, 0.5, 0.1712], ["Ga", 0.5, 0.25, 0.1712], ["In", 0.75, 0.0, 0.1712], ["Ga", 0.5, 0.75, 0.1712], ["In", 0.75, 0.5, 0.1712], ["As", 0.1151, 0.125, 0.1284], ["As", 0.385, 0.375, 0.1284], ["As", 0.1151, 0.625, 0.1284], ["As", 0.385, 0.875, 0.1284], ["As", 0.6151, 0.125, 0.1284], ["As", 0.885, 0.375, 0.1284], ["As", 0.6151, 0.625, 0.1284], ["As", 0.885, 0.875, 0.1284], ["Ga", 0.0067, 0.9939, 0.0877], ["In", 0.2402, 0.2579, 0.0835], ["Ga", 0.9955, 0.5033, 0.0831], ["In", 0.259, 0.7439, 0.0861], ["Ga", 0.5147, 0.9847, 0.0863], ["In", 0.7693, 0.2319, 0.0865], ["Ga", 0.5071, 0.4917, 0.0883], ["In", 0.7603, 0.7425, 0.0815], ["As", 0.0988, 0.3802, 0.0377], ["As", 0.3904, 0.1159, 0.0529], ["As", 0.1441, 0.8988, 0.0509], ["As", 0.4023, 0.6135, 0.0455], ["As", 0.6377, 0.3729, 0.0508], ["As", 0.8967, 0.1139, 0.0376], ["As", 0.6392, 0.8822, 0.038], ["As", 0.8879, 0.6181, 0.0323], ["Ga", 0.9524, 0.2683, 0.9915], ["In", 0.2917, 0.0681, 0.9898], ["Ga", 0.0333, 0.7707, 0.0114], ["In", 0.2375, 0.5263, 0.0044], ["Ga", 0.5193, 0.2374, 0.0183], ["In", 0.7586, 0.0214, 0.9851], ["Ga", 0.5179, 0.7461, 0.0045], ["In", 0.726, 0.465, 0.9897], ["N", 0.7977, 0.7873, 0.717], ["O", 0.1272, 0.259, 0.4782], ["O", 0.1593, 0.371, 0.8341], ["O", 0.5227, 0.1064, 0.6784], ["N", 0.0906, 0.8618, 0.9034], ["Si", 0.6636, 0.6733, 0.6107], ["O", 0.4803, 0.9569, 0.8405], ["N", 0.211, 0.9306, 0.9658], ["Si", 0.4107, 0.2563, 0.8147], ["O", 0.1819, 0.4362, 0.6658], ["O", 0.2525, 0.0346, 0.6087], ["O", 0.0757, 0.9746, 0.5216], ["O", 0.6864, 0.9609, 0.5195], ["N", 0.0699, 0.7598, 0.4916], ["N", 0.4652, 0.4916, 0.7714], ["O", 0.1798, 0.7035, 0.99], ["Si", 0.959, 0.3246, 0.8994], ["O", 0.7605, 0.5586, 0.5211], ["Si", 0.7882, 0.6569, 0.6928], ["O", 0.1969, 0.2461, 0.6266], ["O", 0.7605, 0.88, 0.7918], ["O", 0.1965, 0.1969, 0.897], ["Si", 0.5118, 0.1426, 0.5911], ["O", 0.1469, 0.6277, 0.7027], ["Si", 0.2564, 0.1664, 0.5945], ["Si", 0.4129, 0.6163, 0.7907], ["O", 0.472, 0.8757, 0.6696], ["O", 0.0615, 0.0709, 0.9423], ["N", 0.9274, 0.5424, 0.4664], ["Si", 0.2323, 0.8489, 0.8933], ["O", 0.8783, 0.4278, 0.7728], ["N", 0.3561, 0.4138, 0.4489], ["Si", 0.0309, 0.635, 0.4758], ["Si", 0.3499, 0.4945, 0.911], ["O", 0.5245, 0.6978, 0.6211], ["O", 0.6853, 0.9514, 0.8671], ["N", 0.0586, 0.5808, 0.8364], ["Si", 0.2768, 0.7231, 0.7123], ["O", 0.956, 0.6713, 0.9031], ["Si", 0.6986, 0.5331, 0.8566], ["O", 0.6655, 0.6318, 0.8882], ["Si", 0.0198, 0.849, 0.5274], ["O", 0.8688, 0.884, 0.9], ["Si", 0.3649, 0.9711, 0.4943], ["N", 0.7937, 0.086, 0.9234], ["Si", 0.2523, 0.8045, 0.7744], ["N", 0.3093, 0.7807, 0.8565], ["O", 0.319, 0.2991, 0.5136], ["Si", 0.757, 0.9054, 0.6198], ["N", 0.1807, 0.1697, 0.5509], ["Si", 0.4347, 0.7068, 0.87], ["Si", 0.7834, 0.5276, 0.4768], ["N", 0.6703, 0.1879, 0.4864], ["O", 0.2766, 0.4368, 0.597], ["N", 0.4818, 0.6631, 0.8273], ["O", 0.2876, 0.7666, 0.9268], ["O", 0.2785, 0.4586, 0.9507], ["N", 0.6177, 0.2422, 0.92], ["Si", 0.9702, 0.801, 0.887], ["N", 0.4955, 0.0196, 0.4819], ["O", 0.051, 0.4256, 0.7281], ["Si", 0.3521, 0.2994, 0.9536], ["O", 0.3545, 0.5076, 0.5254], ["N", 0.3157, 0.9599, 0.5416], ["Si", 0.2498, 0.5017, 0.556], ["O", 0.4093, 0.1637, 0.9441], ["Si", 0.0964, 0.6818, 0.5851], ["N", 0.6133, 0.4762, 0.9439], ["N", 0.0142, 0.2784, 0.9414], ["O", 0.8858, 0.4151, 0.5585], ["O", 0.6216, 0.4247, 0.8703], ["Si", 0.0702, 0.8422, 0.7426], ["O", 0.2733, 0.4671, 0.7305], ["O", 0.7054, 0.6032, 0.4486], ["O", 0.2533, 0.5245, 0.8782], ["O", 0.1608, 0.1432, 0.8269], ["O", 0.0051, 0.4541, 0.8981], ["Si", 0.1802, 0.2881, 0.52], ["N", 0.7029, 0.5494, 0.5953], ["O", 0.5351, 0.311, 0.8154], ["Si", 0.5569, 0.9303, 0.8793], ["O", 0.8652, 0.8659, 0.6455], ["O", 0.7259, 0.1597, 0.6928], ["N", 0.6857, 0.5187, 0.8061], ["O", 0.8146, 0.0927, 0.7661], ["O", 0.3424, 0.8241, 0.6094], ["Si", 0.961, 0.5618, 0.8746], ["O", 0.9818, 0.8729, 0.9734], ["Si", 0.2482, 0.12, 0.8629], ["Si", 0.8859, 0.8834, 0.6914], ["O", 0.346, 0.6994, 0.6732], ["Si", 0.5419, 0.1318, 0.9391], ["Si", 0.0851, 0.2583, 0.8258], ["O", 0.2152, 0.6311, 0.5681], ["O", 0.3886, 0.207, 0.59], ["O", 0.9667, 0.787, 0.8402], ["N", 0.4439, 0.6041, 0.907], ["Si", 0.3349, 0.4255, 0.7695], ["Si", 0.8529, 0.9865, 0.7941], ["Si", 0.6671, 0.4213, 0.7123], ["Si", 0.3509, 0.9116, 0.8387], ["N", 0.7115, 0.8025, 0.5875], ["N", 0.6153, 0.3517, 0.6767], ["O", 0.8375, 0.5325, 0.8577], ["O", 0.4281, 0.335, 0.9912], ["Si", 0.2694, 0.8009, 0.972], ["O", 0.0032, 0.594, 0.5678], ["N", 0.2144, 0.8473, 0.7277], ["Si", 0.0785, 0.9357, 0.9473], ["O", 0.5172, 0.8046, 0.8911], ["Si", 0.012, 0.455, 0.5666], ["O", 0.8904, 0.0193, 0.6997], ["N", 0.4793, 0.0068, 0.6063], ["N", 0.74, 0.5462, 0.7236], ["Si", 0.7561, 0.4762, 0.5602], ["N", 0.2721, 0.9824, 0.8732], ["Si", 0.7666, 0.8957, 0.5514], ["O", 0.3043, 0.9169, 0.7946], ["Si", 0.1581, 0.4821, 0.7076], ["Si", 0.4278, 0.7704, 0.6423], ["Si", 0.5332, 0.9893, 0.6528], ["O", 0.8819, 0.8529, 0.5292], ["O", 0.668, 0.9592, 0.6501], ["O", 0.3566, 0.871, 0.4595], ["N", 0.2276, 0.2307, 0.9709], ["Si", 0.5814, 0.6093, 0.9267], ["O", 0.9921, 0.2558, 0.8602], ["O", 0.0287, 0.2666, 0.7835], ["O", 0.5377, 0.0112, 0.917], ["N", 0.8827, 0.6642, 0.7812], ["O", 0.607, 0.1963, 0.6198], ["O", 0.7989, 0.9907, 0.585], ["O", 0.0696, 0.8068, 0.5693], ["O", 0.0508, 0.4094, 0.6091], ["O", 0.8219, 0.3164, 0.8992], ["O", 0.6874, 0.3584, 0.5477], ["N", 0.3241, 0.2916, 0.7808], ["O", 0.2544, 0.0548, 0.4829], ["Si", 0.7983, 0.541, 0.773], ["Si", 0.1945, 0.0428, 0.5265], ["Si", 0.1834, 0.5039, 0.8389], ["O", 0.8675, 0.0287, 0.8396], ["Si", 0.6072, 0.0724, 0.5086], ["N", 0.1144, 0.7536, 0.7813], ["O", 0.7948, 0.2829, 0.9729], ["Si", 0.5829, 0.424, 0.7901], ["O", 0.9057, 0.2494, 0.7221], ["Si", 0.6532, 0.323, 0.5048], ["Si", 0.3941, 0.403, 0.4962], ["N", 0.1328, 0.4213, 0.5379], ["N", 0.9508, 0.9018, 0.7661], ["O", 0.5594, 0.1349, 0.5473], ["O", 0.8583, 0.8835, 0.443], ["O", 0.7102, 0.6843, 0.6565], ["O", 0.6001, 0.6963, 0.9626], ["N", 0.3425, 0.6995, 0.7569], ["Si", 0.6168, 0.2113, 0.668], ["Si", 0.5661, 0.3758, 0.9112], ["O", 0.5933, 0.1196, 0.9838], ["O", 0.7429, 0.3906, 0.4725], ["O", 0.2778, 0.5259, 0.8026], ["N", 0.0157, 0.816, 0.6975], ["O", 0.374, 0.1716, 0.8484], ["Si", 0.8064, 0.9964, 0.8829], ["Si", 0.8387, 0.7978, 0.7643], ["Si", 0.9636, 0.3407, 0.7513], ["Si", 0.1776, 0.3807, 0.6239], ["Si", 0.1282, 0.1932, 0.9384], ["Si", 0.036, 0.6906, 0.6749], ["O", 0.9202, 0.6184, 0.6793], ["O", 0.1221, 0.6016, 0.4418], ["O", 0.0912, 0.6848, 0.6323], ["O", 0.5285, 0.3784, 0.4978], ["Si", 0.0103, 0.6929, 0.8087], ["O", 0.6484, 0.3616, 0.7542], ["Si", 0.7608, 0.2277, 0.9286], ["N", 0.4184, 0.3653, 0.9107], ["Si", 0.351, 0.9502, 0.5908], ["Si", 0.8317, 0.1303, 0.7202], ["O", 0.387, 0.8223, 0.9936]]}, "definitions": "The barrier for holes is the channel's valence edge less the insulator's, and that for electrons is the insulator's conduction edge less the channel's. By our own rule, the glass's valence edge passes over one filled level for every 20 anions, which in oxides usually puts it 0.2 to 0.7 eV under the highest, and with nitrogen can put it further. Its conduction edge passes over up to as many empty levels that are spread over fewer than ten atoms.", "run_times": ["r²SCAN and HSE06 on the channel's crystal in our DFT code (8 atoms): 279 s on 16 vCPUs (AMD EPYC).", "melt, quench and vibrations of the glass with PET-MAD, 6 runs (118 atoms): 2,823 to 2,901 s each on 4 vCPUs (AMD EPYC).", "r²SCAN relaxation of the glass in our DFT code, 6 runs (118 atoms): 81 to 374 s each on 16 vCPUs (AMD EPYC, Intel Xeon).", "levels of the glass in our DFT code, once with HSE06 and twice with dielectric-dependent PBE0, 6 runs (118 atoms): 159 to 203 s each on 16 vCPUs (AMD EPYC).", "melt and quench of the insulator on the channel with PET-MAD, 10 runs (268 atoms): 665 to 4,477 s each on 16 vCPUs (AMD EPYC, Intel Xeon).", "r²SCAN relaxation of the stack in our DFT code, 10 runs (268 atoms): 229 to 863 s each on 16 vCPUs (AMD EPYC, Intel Xeon)."]}